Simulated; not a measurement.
{"formula": "BSb", "space_group": "F-43m", "property": "the band gap in LAK, TASK, mTASK or HLE17, semilocal stand-ins for a hybrid", "method": {"name": "a meta-GGA made for gaps, starting from the crystal as relaxed in r²SCAN", "program": "VASP 6.6.1", "settings": {"functional": "LAK"}, "run_in": "LAK", "in_general": "Each meta-GGA is self-consistent on the ground state's structure and magnetic order, without spin–orbit coupling. Against measured gaps, our mean signed errors for s–p semiconductors and for insulators over 4.5 eV were: TASK +0.1 and −0.5 eV, mTASK +0.4 and +0.5, LAK −0.2 and −2.4, HLE17 −0.3 and −1.7, and r²SCAN −0.6 and −2.5. All were low for oxides with empty d shells, and TASK averaged −0.7 in oxides and fluorides. VASP gives the levels, and our own scripts find the band edges. Any check in GPAW calls Libxc through a wrapper of our own for LAK and HLE17, and makes some of its PAW files afresh."}, "values": {"band_gap_in_LAK_in_eV": 1.17, "excess_of_the_least_direct_gap_over_the_band_gap_in_LAK_in_eV": 2.03}, "structure": {"cell": {"a": 5.248}, "sites": [["B", "4a", 0, 0, 0], ["Sb", "4c", 0.25, 0.25, 0.25]], "relaxed_in": "r²SCAN", "starting_structure": "a calculated one from the Materials Project"}, "notes_on_the_results": {"notes": ["Band gap in LAK, by VASP, on the structure that r²SCAN gave: 1.17 eV, indirect, from Γ to X. The least direct gap is 3.20 eV, at Γ.", "Band gap in r²SCAN itself, by our DFT code in the ground state: 0.86 eV, indirect, from Γ to X."]}, "run_times": {"this_calculation": ["VASP, LAK ground state and band-edge search (2 atoms, 8×8×8 k-mesh): 34 s on 16 vCPUs (AMD EPYC)."]}}